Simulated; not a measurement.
{"formula": "CdAl2S4", "space_group": "I-4", "property": "band gap under pressure", "method": {"name": "r²SCAN, from cells of slightly less and more volume with the shape and atoms relaxed, at 0 K", "program": "dft", "known_error": "In our tests of r²SCAN on nine mostly stiff crystals without moments, the gap's dE/d ln V was on average 1.0 eV from the measured one and its dE/dP 7 meV per GPa, though a soft crystal's error per GPa can be many times that."}, "notes": ["The remaining notes are on the crystal's structure and ground state.", "The gap in r²SCAN is typically 20 to 30% too narrow, by our tests."], "structure": {"cell": {"a": 5.597, "c": 10.163}, "sites": [["Cd", "2a", 0, 0, 0], ["Al", "2b", 0, 0, 0.5], ["Al", "2c", 0, 0.5, 0.25], ["S", "8g", 0.2361, 0.2202, 0.6339]], "relaxed_in": "r²SCAN", "starting_structure": "a measured one from the Crystallography Open Database"}, "values": {"gap_slope_with_pressure_meV_per_GPa": 109, "gap_slope_with_log_volume_eV": -4.79, "least_direct_gap_slope_with_log_volume_eV": -4.35, "hydrostatic_bulk_modulus_GPa": 43.9}, "measured": ["The measured bulk modulus is 41.2 ± 1.6 GPa, at 300 K, by x-ray diffraction under pressure, on a powder (Sans et al., Journal of Physical Chemistry C, 2014).", "A bulk modulus that is fitted to volumes under pressure depends on how fast the fit lets it rise with pressure, and can be off by several per cent. At room temperature it also tends to lie below its value at 0 K.", "Measured: bulk modulus 44.6 GPa (tetragonal).", "Measured: bulk modulus 44.6 GPa (powder, high-pressure X-ray diffraction)."], "ground_state": {"method": "r²SCAN", "program": "dft", "energy_above_hull_meV_per_atom": 0, "band_gap_eV": 3.36, "magnetic_order": "none"}, "notes_on_the_results": {"notes": ["With 2% less and more volume (steps of 0.02 in ln V), and the shape and atoms relaxed, the pressure changes by +0.91 and −0.84 GPa, which is a bulk modulus of 43.9 GPa. Each 1% of volume changes a by 0.36% and c by 0.29%.", "The r²SCAN gap changes by +95 meV when squeezed and by −97 meV when stretched, so dE/d ln V is −4.79 eV and dE/dP is 109.0 meV per GPa.", "The least direct gap changes by +87 meV when squeezed and by −87 meV when stretched, so its dE/d ln V is −4.35 eV and its dE/dP is 99.1 meV per GPa.", "The remaining notes are on the crystal's structure and ground state.", "An estimate puts this formula's other structure higher. It rests on a stored DFT result in the DFT code's r²SCAN+rVV10, shifted by a fit to the scale of the DFT code's r²SCAN. Only the shift depends on a structure that a learned potential relaxed."]}, "run_times": {"this_property": ["r²SCAN relaxation in a fixed cell, 5 runs (7 atoms, 245 k-points): from 6 s (1 step) to 13 s (4 steps) on 16 vCPUs (AMD EPYC), summing to 47 s.", "r²SCAN single point with band energies, 3 runs (7 atoms, 4×4×4 k-mesh): from 10 s (bands at 26 k-points) to 12 s (bands at 46 k-points) on 4 vCPUs (AMD EPYC), summing to 32 s.", "Together these used 15 vCPU-minutes."]}}